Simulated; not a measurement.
{"formula": "Ba2Au3Ga4Bi", "space_group": "P-4m2", "property": "relaxed structure and formation energy", "method": {"name": "r²SCAN", "program": "dft", "known_error": "On alloys and other crystals with few anions or none in our tests, it missed measured formation enthalpies by 0.05 eV per atom and volumes by 1.5% on average. Its competing phases and elements may have used any of our builds. Put on one zero, their energies agreed within 0.13 meV per atom in nine of ten, but about one magnetic run in fifty ended in another state."}, "notes": ["A learned potential took the relaxation's first steps, and DFT finished it. No distortion of lower symmetry was looked for, except any that an order of spins or orbitals brings, so the crystal may be unstable against one.", "The values with spin–orbit coupling rest on a further run, with no atom moved. All the others leave it out.", "The hull is built from a list of measured and predicted phases of these elements, in the same method. Most of those were relaxed by a learned potential and then loosely by DFT, which in a few left the potential's cell as it was.", "In our tests the cohesive energies of 22 transition metals missed by 0.4 eV per atom on average, and a compound carries its elements' errors in proportion.", "Without spin–orbit coupling, which lowers free atoms of Tl, Pb, Bi and Po, the cohesive energy is too high.", "The states at the Fermi level are averaged over about 0.1 eV.", "A label such as Au1 counts that element's sites, in the structure's order.", "Our list of phases has no other structure of this formula, so none was compared."], "structure": {"cell": {"a": 4.689, "c": 10.988}, "sites": [["Ba", "2g", 0, 0.5, 0.2597], ["Au", "1a", 0, 0, 0], ["Au", "2g", 0, 0.5, 0.6147], ["Ga", "1c", 0.5, 0.5, 0.5], ["Ga", "1d", 0, 0, 0.5], ["Ga", "2g", 0, 0.5, 0.8508], ["Bi", "1b", 0.5, 0.5, 0]], "relaxed_in": "r²SCAN", "before_relaxation": {"source": "a calculated one from the Alexandria database", "space_group": "P-4m2", "cell": {"a": 4.736, "c": 11.131}, "sites": [["Ba", "2g", 0, 0.5, 0.2601], ["Au", "1a", 0, 0, 0], ["Au", "2g", 0, 0.5, 0.6158], ["Ga", "1c", 0.5, 0.5, 0.5], ["Ga", "1d", 0, 0, 0.5], ["Ga", "2g", 0, 0.5, 0.851], ["Bi", "1b", 0.5, 0.5, 0]]}}, "values": {"formation_energy_eV_per_atom": -0.579, "energy_above_hull_meV_per_atom": 51, "cohesive_energy_eV_per_atom": 3.38, "band_gap_eV": 0.0, "states_at_fermi_level_per_eV_per_atom": 0.33, "unenhanced_sommerfeld_coefficient_mJ_per_K2_per_mol_of_atoms": 0.79, "density_g_per_cm3": 9.3, "volume_Å3_per_atom": 24.16, "magnetic_order": "none", "formation_energy_with_spin_orbit_eV_per_atom": -0.582, "band_gap_with_spin_orbit_eV": 0.0, "states_at_fermi_level_with_spin_orbit_per_eV_per_atom": 0.36, "dimensions_of_bonding": 3, "is_polar": false, "nearest_neighbours_Å": {"Au–Ga": 2.59, "Ga–Bi": 2.86, "Ba–Ga": 3.53}, "neighbours": {"Ba": "8 Ga at 3.53 Å, 6 Au (4 at 3.59 and 2 at 3.69 Å) and 2 Bi at 3.69 Å", "Au1": "4 Ga at 2.86 Å, 4 Bi at 3.32 Å and 4 Ba at 3.69 Å [distorted cuboctahedron]", "Au2": "5 Ga (1 at 2.59 and 4 at 2.66 Å) and 4 Ba at 3.59 Å", "Ga1 and Ga2": "4 Au at 2.66 Å, 4 Ga at 3.32 Å and 4 Ba at 3.53 Å", "Ga3": "3 Au (1 at 2.59 and 2 at 2.86 Å), 2 Bi at 2.86 Å and 4 Ba at 3.53 Å", "Bi": "4 Ga at 2.86 Å, 4 Au at 3.32 Å and 4 Ba at 3.69 Å [distorted cuboctahedron]"}, "lowest_mixture_of_other_formulas": [{"formula": "BaAuGa3", "space_group": "Cmcm", "share_of_atoms": 0.333, "formation_energy_eV_per_atom": -0.594, "structure_is_by_analogy": true}, {"formula": "BaAuBi", "space_group": "P6_3/mmc", "share_of_atoms": 0.3, "formation_energy_eV_per_atom": -0.934}, {"formula": "BaAu3Ga4", "space_group": "P4/mmm", "share_of_atoms": 0.267, "formation_energy_eV_per_atom": -0.485, "structure_is_from": "Alexandria"}, {"formula": "AuGa2", "space_group": "Fm-3m", "share_of_atoms": 0.1, "formation_energy_eV_per_atom": -0.225, "structure_is_from": "the Materials Project"}], "energy_above_that_mixture_meV_per_atom": 51}, "notes_on_the_results": {"notes": ["The formation energy is relative to bcc Ba, fcc Au, α-Ga and rhombohedral Bi.", "No lower state came from starting with parallel spins."]}, "run_times": {"relaxation_and_ground_state": ["The learned potential PET-MAD, first guess at the structure, which DFT may not use (10 atoms): 9 s on 4 vCPUs (AMD EPYC).", "r²SCAN single point, 5 runs (10 atoms): from 13 s (128 k-points, light settings) to 31 s (384 k-points) on 4 vCPUs (AMD EPYC), summing to 1.9 min.", "r²SCAN relaxation (10 atoms, 192 k-points, 5 steps): 20 s on 16 vCPUs (AMD EPYC).", "r²SCAN single point with band energies (10 atoms, 196 k-points, bands at 93 k-points): 19 s on 16 vCPUs (AMD EPYC).", "r²SCAN single point with density of states (10 atoms, 72 k-points, 576-point k-mesh for the density of states): 33 s on 4 vCPUs (AMD EPYC).", "r²SCAN+SOC single point with density of states (10 atoms, 72 k-points, 576-point k-mesh for the density of states): 36 s on 16 vCPUs (AMD EPYC).", "Together these used 30 vCPU-minutes."]}}